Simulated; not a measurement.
{"formula": "Cs2Mg3SnAs4", "space_group": "Cm", "property": "spin–orbit splittings at the band edges", "method": {"name": "r²SCAN with spin–orbit coupling", "program": "dft", "known_error": "In our tests on 11 semiconductors with no atom heavier than tellurium, r²SCAN's split-off energies were typically 5% under the measured ones (in Carrier and Wei, arXiv:cond-mat/0403409), while its gaps are usually too narrow, and its spin splittings have had only one test against measurement (Sakano et al., arXiv:1205.3005)."}, "notes": ["The bands, and so the gap, were made self-consistent with spin–orbit coupling, with no atom moved."], "caution": "The crystal's structure or ground state is in some doubt; see the notes after the results.", "structure": {"cell": {"a": 19.225, "b": 4.409, "c": 7.654, "beta": 113.5}, "sites": [["Cs", "2a", 0, 0, 0], ["Cs", "2a", 0.4961, 0, 0.5054], ["Mg", "2a", 0.1826, 0, 0.8412], ["Mg", "2a", 0.2907, 0, 0.615], ["Mg", "2a", 0.6804, 0, 0.3628], ["Sn", "2a", 0.7994, 0, 0.1513], ["As", "2a", 0.1407, 0, 0.4767], ["As", "2a", 0.3457, 0, 0.014], ["As", "2a", 0.6509, 0, 0.9892], ["As", "2a", 0.8447, 0, 0.5215]], "relaxed_in": "r²SCAN+rVV10", "starting_structure": "a calculated one, made by putting other elements into a structure from the Materials Project or the Crystallography Open Database and relaxing it with the learned potential PET-OMat"}, "values": {"r²SCAN_gap_without_the_coupling_eV": 0.09, "r²SCAN_gap_with_the_coupling_eV": 0.0}, "ground_state": {"method": "r²SCAN+rVV10", "program": "dft", "energy_above_hull_meV_per_atom": 3, "magnetic_order": "none"}, "notes_on_the_results": {"notes": ["With the coupling any gap is under 0.05 eV in this functional, so there are no band edges to tell of.", "HSE06 with the coupling keeps a gap, of 0.28 eV.", "The remaining notes are on the crystal's structure and ground state.", "In r²SCAN+rVV10, a gap as narrow as this crystal's is often half the real one, or less."]}, "run_times": {"this_property": ["r²SCAN single point, 2 runs (10 atoms): 20 s (36 k-points) and 45 s (135 k-points) on 4 vCPUs (Intel Xeon).", "r²SCAN single point (10 atoms, 405 k-points): 37 s on 16 vCPUs (Intel Xeon).", "r²SCAN single point with band energies (10 atoms, 135 k-points, bands at 241 k-points): 26 s on 16 vCPUs (AMD EPYC).", "r²SCAN single point with band energies, 2 runs (10 atoms, 135 k-points): 24 s (bands at 21 k-points) and 48 s (bands at 15 k-points) on 4 vCPUs (Intel Xeon).", "r²SCAN+SOC single point with band energies (10 atoms, 120 k-points, with a search for the band edges over many further k-points): 47 s on 16 vCPUs (AMD EPYC).", "Together these used 38 vCPU-minutes."]}}